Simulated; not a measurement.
{"formula": "KCd5Cl11", "space_group": "C2/m", "property": "Bader charges", "method": {"name": "r²SCAN+rVV10, with Bader's analysis of the density", "program": "our DFT code", "known_error": "In our tests on over 100 crystals, our DFT code's and VASP's mean charges of an element differed by 0.01 e in the median, and by about 0.3 e at most, in perchlorates, where our DFT code's match a calculation with all the electrons."}, "notes": ["Sites are numbered by element in the order of the structure's list, and are given only where an element's atoms differ by 0.05 e or more.", "A Bader charge is not an oxidation state: in a salt it's usually smaller, and in an alloy it also counts how the atoms share the space.", "Our own script averages the atoms' charges, and gives any maximum of the density on a bond between two like atoms of a non-metal or metalloid to those atoms.", "The remaining notes are on the crystal's structure and ground state.", "The gap of a halide in r²SCAN+rVV10 is typically 25 to 35% too narrow, by our tests."], "values": {"mean_charges_e": {"K": 0.89, "Cd": 1.21, "Cl": -0.63}, "charges_of_unlike_sites_e": {"Cl1": -0.71, "Cl2": -0.62, "Cl3": -0.63, "Cl4": -0.62}, "mean_basin_volumes_Å3": {"K": 22.9, "Cd": 16.7, "Cl": 30.2}}, "structure": {"cell": {"a": 9.431, "b": 13.876, "c": 7.315, "beta": 111.07}, "sites": [["K", "2a", 0, 0, 0], ["Cd", "2b", 0, 0.5, 0], ["Cd", "8j", 0.2119, 0.1497, 0.6478], ["Cl", "2c", 0, 0, 0.5], ["Cl", "4i", 0.3773, 0, 0.6152], ["Cl", "8j", 0.0791, 0.2138, 0.3103], ["Cl", "8j", 0.208, 0.375, -0.0048]], "relaxed_in": "r²SCAN+rVV10", "starting_structure": "a calculated one from the Alexandria database"}, "ground_state": {"method": "r²SCAN+rVV10", "program": "our DFT code", "energy_above_hull_meV_per_atom": 74, "magnetic_order": "none"}, "run_times": {"this_property": ["Our DFT code, r²SCAN+rVV10 single point with Bader charges (17 atoms, 96 k-points): 32 s on 16 vCPUs (Intel Xeon)."]}}